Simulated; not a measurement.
{"formula": "GdAl2", "space_group": "Fd-3m", "property": "the elastic constants, and the bulk, shear and Young's moduli", "method": {"name": "small strains, starting from the crystal as relaxed in r²SCAN", "program": "our DFT code", "run_in": "r²SCAN", "as_run": ["Our DFT code strained the relaxed crystal, in r²SCAN."], "in_general": "The cell is strained slightly along each independent direction, its atoms are relaxed, and the elastic constants are read from the stresses, in the ground state's own method and magnetic order. The moduli are Hill's means for a dense polycrystal at 0 K. They say how a perfect crystal gives at first, and nothing of when it yields or breaks. Our DFT code, VASP or ABINIT gives the forces and stresses, and our own scripts fit the constants to them. Outside our DFT code they also relax the atoms, and they correct VASP's stress for its cutoff."}, "notes": ["Our DFT code strained the relaxed crystal, in r²SCAN."], "structure": {"origin_choice": 2, "cell": {"a": 7.889}, "sites": [["Gd", "8a", 0.125, 0.125, 0.125], ["Al", "16d", 0.5, 0.5, 0.5]], "relaxed_in": "r²SCAN", "starting_structure": "a calculated one from the Materials Project"}, "values": {"bulk_modulus_in_GPa": 82, "shear_modulus_in_GPa": 68, "Young's_modulus_in_GPa": 161}, "notes_on_the_results": {"notes": ["Elastic constants in GPa (atoms relaxed under strains of about 2%): C₁₁ = 177, C₁₂ = 33.8, C₄₄ = 66.4.", "A polycrystal, by Hill's mean: bulk modulus 81.7 GPa, shear modulus 68.5 GPa, Young's modulus 161 GPa, Poisson's ratio 0.17."]}, "run_times": {"this_calculation": ["Our DFT code, r²SCAN relaxation in a fixed cell for the elastic constants, 3 runs (6 atoms, 12×12×12 k-mesh, spin-polarised): from 9 s (1 step) to 84 s (3 steps) on 16 vCPUs, summing to 2.0 min."]}}